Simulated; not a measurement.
{"formula": "BaCuAs", "space_group": "I4_1md", "property": "Bader charges", "method": {"name": "r²SCAN+rVV10, with Bader's analysis of the density", "program": "our DFT code", "known_error": "In our tests on over 100 crystals, our DFT code's and VASP's mean charges of an element differed by 0.01 e in the median, and by about 0.3 e at most, in perchlorates, where our DFT code's match a calculation with all the electrons."}, "notes": ["A Bader charge is not an oxidation state: in a salt it's usually smaller, and in an alloy it also counts how the atoms share the space.", "Our own script averages the atoms' charges, and gives any maximum of the density on a bond between two like atoms of a non-metal or metalloid to those atoms."], "caution": "The crystal's structure or ground state is in some doubt; see the notes after the results.", "values": {"mean_charges_e": {"Ba": 1.28, "Cu": -0.07, "As": -1.21}, "mean_basin_volumes_Å3": {"Ba": 26.1, "Cu": 18.4, "As": 28.9}}, "structure": {"cell": {"a": 4.437, "c": 14.918}, "sites": [["Ba", "4a", 0, 0, 0], ["Cu", "4a", 0, 0, 0.4145], ["As", "4a", 0, 0, 0.582]], "relaxed_in": "r²SCAN+rVV10", "starting_structure": "a calculated one from the Alexandria database"}, "ground_state": {"method": "r²SCAN+rVV10", "program": "our DFT code", "energy_above_hull_meV_per_atom": 42, "magnetic_order": "none"}, "notes_on_the_results": {"notes": ["The remaining notes are on the crystal's structure and ground state.", "The crystal lies 42 meV per atom above another structure of this formula, one from the Materials Project in space group P6_3/mmc.", "In r²SCAN+rVV10, a gap as narrow as this crystal's is often half the real one, or less."]}, "run_times": {"this_property": ["Our DFT code, r²SCAN+rVV10 single point with Bader charges (6 atoms, 243 k-points): 31 s on 4 vCPUs (Intel Xeon)."]}}